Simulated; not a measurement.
{"formula": "Zr2SeS3", "space_group": "C2/m", "property": "orbital make-up of the electronic states", "method": {"name": "r²SCAN+rVV10, with Löwdin's projections of the states", "program": "our DFT code", "known_error": "In our tests on 61 crystals, our DFT code and VASP agreed within 0.05 eV on a centre and 1 point on a share nine times in ten, but another choice of orbitals often changes a share by 10 to 60% of itself, and typically moves a centre by 0.1 eV, or by 0.3 for an early metal's d and 0.7 for a metal's p."}, "notes": ["Our DFT code projects the states on free atoms' orbitals, made orthogonal by Löwdin's method, and our own script averages over energy, so counts and shares are approximate.", "A shell's centre is the mean energy of the middle 80% of its filled states, over all its element's atoms, and its marks are the means around their 10% and 90% points. Its count includes its share of the bonds, so a formally empty shell has one too.", "Energies are from the valence-band top, and states are counted down to −17 eV. A shell may have gaps between its marks, so its centre is a mean and needn't be a level. Weight in a distant band can pull a mark far out, and the centre too.", "The shares of the highest filled and the lowest empty state are means over any states that are degenerate with them. Those within 0.3 eV can differ, since a flatter band nearby can outweigh that state.", "The rest of the states lies in shells that aren't named, such as most elements' outer s, or in no orbital, as between the atoms. Most metals' empty p shells aren't projected on, so their neighbours' counts and shares take in part of that weight.", "These states are calculated without spin–orbit coupling, which would split Se 4p."], "caution": "The crystal's structure or ground state is in some doubt; see the notes after the results.", "values": {"filled_shells": {"Zr 4d": {"electrons_per_atom": 2.6, "centre_eV": null, "lower_mark_eV": null, "upper_mark_eV": -1.6}, "Se 4p": {"electrons_per_atom": 4.5, "centre_eV": -1.95, "lower_mark_eV": -3.7, "upper_mark_eV": -0.6}, "S 3p": {"electrons_per_atom": 4.6, "centre_eV": -2.55, "lower_mark_eV": -3.9, "upper_mark_eV": -1.0}}, "shares_within_0.3_eV_of_the_valence_band_top_percent": {"S 3p": 53, "Se 4p": 41, "Zr 4d": 4, "the rest": 2}, "shares_within_0.3_eV_of_the_conduction_band_bottom_percent": {"Zr 4d": 74, "S 3p": 15, "Se 4p": 3, "the rest": 7}, "shares_of_the_highest_filled_state_percent": {"S 3p": 50, "Se 4p": 47, "Zr 4d": 2, "the rest": 2}, "shares_of_the_lowest_empty_state_percent": {"Zr 4d": 76, "S 3p": 14, "Se 4p": 3, "the rest": 7}}, "structure": {"cell": {"a": 16.075, "b": 3.707, "c": 12.832, "beta": 130.54}, "sites": [["Zr", "4i", 0.2457, 0, 0.1206], ["Zr", "4i", 0.2528, 0, 0.626], ["Se", "4i", 0.1209, 0, 0.6865], ["S", "4i", 0.1314, 0, 0.1949], ["S", "4i", 0.3677, 0, 0.0549], ["S", "4i", 0.3662, 0, 0.5518]], "relaxed_in": "r²SCAN+rVV10", "starting_structure": "a calculated one from the Alexandria database"}, "ground_state": {"method": "r²SCAN+rVV10", "program": "our DFT code", "energy_above_hull_meV_per_atom": 10, "magnetic_order": "none"}, "notes_on_the_results": {"notes": ["Part of Zr 4d lies far down, among the s bands, which pull its lower mark down to −9.9 eV, and can pull its centre too, which comes out at −3.38 eV, so neither is given as a value.", "The remaining notes are on the crystal's structure and ground state.", "At its size, the gap in r²SCAN+rVV10 is typically 20 to 40% too narrow, by our tests, and can be under half the real one."]}, "run_times": {"this_property": ["Our DFT code, r²SCAN+rVV10 single point with density of states (12 atoms, 8×8×8 k-mesh, 16×16×16 k-mesh for the density of states): 2.1 min on 16 vCPUs (AMD EPYC)."]}}